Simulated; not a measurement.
{"formula": "Y5Al3C4", "space_group": "P4/mbm", "property": "barrier to an atom's migration", "of": {"atom": "Al", "mechanism": "interstitial", "path": "the easiest"}, "method": {"name": "r²SCAN in a supercell, on paths from nudged elastic bands in the learned potential PET-MAD", "program": "The DFT code, with UPET 0.3.1 and ASE 3.30 for the paths", "known_error": ""}, "notes": ["The barrier is the least energy, above the lowest form of one isolated interstitial, at which the hops that were found join into an endless path. The energy to make the interstitial, its binding to other defects, and zero-point motion are left out.", "The supercell has 72 atoms and repeats every 10.5 Å, with the crystal's lattice held. The interstitial is neutral, since the crystal is a metal.", "The potential's own figures, the hops' lengths and the size corrections come from structures that the learned potential PET-MAD relaxed and DFT didn't. The potential was trained on r²SCAN.", "Each energy has its own size correction, for the strain between the defect and its periodic copies, which the potential finds in a cell of 288 atoms.", "An element's sites are numbered in the order in which the structure lists them.", "The search follows a limited number of forms and hops, and can miss a lower path.", "Fixed settings of the search for hops, unless a run says otherwise: BFGS relaxes the defect's forms to 0.015 eV/Å or for 150 steps, whichever comes first. Each hop is first relaxed halfway along, in up to 5 of the roomiest ways past the atoms in between. Only hops that may bear on a barrier, and a few more, get a band, by one of those ways. Another way gets one only if its middle lies below that band's top, so a lower way can be missed. A band starts with 5 to 9 images between its ends, and has springs of 1 eV/Å² and the improved tangent. FIRE moves it to 0.3 eV/Å or for 25 steps, and then, with its top image climbing and looser limits for the others, to 0.04 eV/Å or for 80 steps. A band that passes a resting place is split there. A top image that hasn't settled is then moved on its own, by BFGS. A hop is given up if its ends relax to other places, if over 0.12 eV/Å is left on its top image, or if an atom jumps over 2.2 Å between images. In a larger cell BFGS relaxes each form and saddle to 0.01 eV/Å or for 110 steps, with a saddle kept from moving along its unstable mode, or along its band if none is found. It counts as lost there if its fastest atom's distance to one of its 4 nearest neighbours changes by over 0.3 Å. Any band still running 120 minutes into the search is stopped, and so is any relaxation at 180 minutes.", "Fixed settings of the denser bands in PET-MAD: up to 12 hops that still have no saddle, and may decide the easiest path or the barrier that was asked for, get such bands from two starts, and keep the lower. Those have 7 to 35 images between their ends, whatever number the run has set, and springs of 5 eV/Å². FIRE moves them whole for up to 250 steps, and only then do their top images climb, by BFGS. They are given up 220 minutes into the search, and in this potential the search's other two limits on time are 180 minutes longer than usual.", "Fixed settings of DFT's correction of a hop: it takes up to 10 quasi-Newton steps, which start from the potential's force constants and move no atom over 0.2 Å. They end once the next is predicted to change the energy by under 0.02 eV, or 0.06 after the last that is allowed, and that change is added. A saddle whose first forces reach 0.15 eV/Å (rms) is also tested by a step off it, if any step is left."], "values": {"barrier_eV": 0.9, "path_crosses_the_crystal": "along c", "hops_calculated_in_DFT": [{"between": "two like forms of the interstitial", "atoms_move_by_Å": [3.51, 1.13, 1.13], "saddle_above_the_lowest_form_eV": 0.9}], "neighbours_of_the_atom_that_moves_farthest": {"at_the_limiting_saddle": "2 C at 1.96 to 2.07 Å, 1 more C at 2.30 Å and 2 Y at 2.48 to 2.84 Å", "nearest_other_atom_there": "Al at 2.39 Å", "nearest_C_there_had_they_not_moved": "1.88 to 2.25 Å"}, "size_correction_in_the_barrier_eV": -0.03, "by_the_learned_potential_alone": {"barrier_eV": 1.04, "energies_along_the_limiting_hop_without_size_correction_eV": [0.0, 0.3, 0.68, 1.07, 1.04, 1.02, 0.56, 0.33, 0.0], "limiting_hop_bows_by_Å": 0.7}}, "structure": {"cell": {"a": 10.904, "c": 3.514}, "sites": [["Y", "2c", 0, 0.5, 0.5], ["Y", "8i", 0.0504, 0.2293, 0], ["Al", "2b", 0, 0, 0.5], ["Al", "4h", 0.2043, 0.7043, 0.5], ["C", "4g", 0.1329, 0.6329, 0], ["C", "4h", 0.3378, 0.8378, 0.5]], "relaxed_in": "r²SCAN", "starting_structure": "a calculated one from the Materials Project"}, "ground_state": {"method": "r²SCAN", "program": "dft", "energy_above_hull_meV_per_atom": 10, "magnetic_order": "none"}, "notes_on_the_results": {"notes": ["As the potential relaxes it, without DFT, the interstitial is a pair of Al atoms 2.27 Å apart, in place of one on a site of Al2.", "On the potential's interstitial and saddle, r²SCAN found forces of 0.10 eV/Å (rms). Relaxing them in r²SCAN moved atoms by up to 0.08 Å. That took 1 step for the interstitial and 1 step for the saddle.", "Of 8 candidate hops, the potential has a finished band for each. With no correction for the cell's size, it has the limiting hop's top at 1.07 eV. The lowest hops that this calculation left to the potential are one in which 4 atoms move, but not in step, by 4.50, 2.81, 1.13 and 1.13 Å, with its top at 1.68 eV; one in which 4 atoms move, but not in step, by 2.81, 2.81, 1.13 and 1.13 Å, at 1.69 eV; another in which 4 atoms move, but not in step, by 4.50, 2.81, 1.13 and 1.13 Å, at 1.69 eV.", "Joining hops into one network in all three directions takes 1.77 eV, by a calculation that rests partly on structures which only the potential relaxed.", "In the supercell the potential has 1.07 eV for the saddle that limits its own easiest path, and on the same structures, with no atom moved, a second potential, PET-OMat, has 1.02 eV."]}, "run_times": {"this_property": ["The learned potential PET-MAD, relaxations and nudged elastic bands for an interstitial's hops, then single points of the smaller cell in PET-OMat (73 atoms, at least 8 paths, minima and saddles relaxed again with 289 atoms): 98 min on 16 vCPUs (Intel Xeon).", "The learned potential PET-MAD, finite-difference Hessian to precondition DFT's steps, 2 runs (73 atoms): 56 to 57 s each on 4 vCPUs (AMD EPYC).", "r²SCAN single point, 4 runs (73 atoms, 54 k-points): 49 to 91 s each on 16 vCPUs (AMD EPYC), summing to 4.6 min.", "Together these used 27 vCPU-hours."]}}